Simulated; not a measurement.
{"formula": "CrTaO4", "space_group": "P2/c", "property": "relaxed structure and formation energy", "method": {"name": "r²SCAN+U (U = 1 eV on Cr)", "program": "dft", "known_error": "On oxides and halides with a U in our tests, it missed measured formation enthalpies by 0.03 eV per atom and volumes by 1% on average. Its competing phases and elements may have used any of our builds. Put on one zero, their energies agreed within 0.13 meV per atom in nine of ten, but about one magnetic run in fifty ended in another state."}, "notes": ["A learned potential took the relaxation's first steps, and DFT finished it. No distortion of lower symmetry was looked for, except any that an order of spins or orbitals brings, so the crystal may be unstable against one.", "The values with spin–orbit coupling rest on a further run, with no atom moved and the spins started along c. All the others leave it out.", "The hull is built from a list of measured and predicted phases of these elements, in the same method. Most of those were relaxed by a learned potential and then loosely by DFT, which in a few left the potential's cell as it was.", "The energies of the metals with a U, and of O₂, F₂ and Cl₂, each have a shift that is fitted to measured formation enthalpies.", "A label such as O1 counts that element's sites, in the structure's order.", "The formation energy is relative to Cr's fitted energy, bcc Ta and O₂'s fitted energy.", "Its gap is called direct or indirect in the zone of the magnetic cell, which is twice as large as the crystal's primitive cell and folds its bands.", "In our tests on oxides, the gap in r²SCAN with a U missed measured ones by 0.5 eV on average, and was about as often too wide as too narrow.", "r²SCAN+U can choose the wrong magnetic order, or give one to a crystal that really has none."], "structure": {"cell": {"a": 4.585, "b": 5.579, "c": 5.015, "beta": 90.54}, "sites": [["Cr", "2e", 0, 0.149, 0.25], ["Ta", "2f", 0.5, 0.6739, 0.25], ["O", "4g", 0.2292, 0.1139, 0.9174], ["O", "4g", 0.2733, 0.3856, 0.4204]], "relaxed_in": "r²SCAN+U (U = 1 eV on Cr)", "before_relaxation": {"source": "a calculated one from the Alexandria database", "space_group": "P2/c", "cell": {"a": 4.646, "b": 5.657, "c": 5.083, "beta": 90.29}, "sites": [["Cr", "2e", 0, 0.1496, 0.25], ["Ta", "2f", 0.5, 0.672, 0.25], ["O", "4g", 0.2303, 0.1154, 0.9153], ["O", "4g", 0.2751, 0.3858, 0.4218]]}}, "values": {"formation_energy_eV_per_atom": -2.879, "energy_above_hull_meV_per_atom": 0, "band_gap_eV": 2.63, "gap_is_direct": false, "least_direct_gap_eV": 2.78, "density_g_per_cm3": 7.69, "volume_Å3_per_atom": 10.69, "magnetic_order": "antiferromagnetic", "kind_of_order_is_decided_in_this_method": true, "net_moment_μB_per_formula_unit": 0.0, "formation_energy_with_spin_orbit_eV_per_atom": -2.877, "band_gap_with_spin_orbit_eV": 2.61, "dimensions_of_bonding": 3, "is_polar": false, "nearest_neighbours_Å": {"Ta–O": 1.91, "Cr–O": 1.99}, "neighbours": {"Cr": "6 O (4 at 1.99 and 2 at 2.01 Å) [CrO₆ octahedron, angles 82 to 98°]", "Ta": "6 O (2 at 1.91, 2 at 1.97 and 2 at 2.10 Å) [TaO₆ octahedron, angles 78 to 104°]", "O1": "1 Ta at 1.91 Å and 2 Cr at 1.99 Å", "O2": "2 Ta at 1.97 and 2.10 Å and 1 Cr at 2.01 Å"}, "shortest_distances_of_other_pairs_Å": {"Cr–Cr": 3.01, "Ta–Ta": 3.17, "Cr–Ta": 3.5}, "lowest_mixture_of_other_formulas": [{"formula": "Ta2O5", "space_group": "C2/c", "share_of_atoms": 0.583, "formation_energy_eV_per_atom": -3.196, "structure_is_by_analogy": true}, {"formula": "Cr2O3", "space_group": "R-3c", "share_of_atoms": 0.417, "formation_energy_eV_per_atom": -2.375, "structure_is_from": "the Materials Project"}], "energy_above_that_mixture_meV_per_atom": -26}, "measured": ["Measured on CrTaO4 (alloy, P42/mnm): band gap 2.82 eV (UV-vis diffuse reflectance)."], "notes_on_the_results": {"notes": ["Through its 6 O, Cr shares edges with 2 Cr, and corners with 8 Ta. Through its 6 O, Ta shares edges with 2 Ta, and corners with 8 Cr.", "Another structure of this formula, one from the Materials Project in space group I4_1md, lies 5 meV per atom above the crystal, which counts as a tie, and its volume is about 2% larger.", "Occupations of the d shells' natural orbitals, out of 1 for each spin, with U = 1 eV on Cr: Cr, majority 0.98 × 3, 0.30, 0.29 and minority 0.23 × 2, 0.09, 0.08 × 2."]}, "run_times": {"relaxation_and_ground_state": ["The learned potential PET-OMat, first guess at the structure, which DFT may not use (12 atoms): 9 s on 4 vCPUs (Intel Xeon).", "r²SCAN+U single point, 12 runs: from 6 s (12 atoms, 72 k-points, light settings) to 22 s (24 atoms, 36 k-points, spin-polarised, light settings) on 4 vCPUs (AMD EPYC), summing to 2.6 min.", "r²SCAN+U single point, 9 runs (spin-polarised): from 8 s (24 atoms, 45 k-points, light settings) to 22 s (24 atoms, 150 k-points) on 16 vCPUs (AMD EPYC), summing to 1.9 min.", "r²SCAN+U relaxation (12 atoms, 72 k-points, spin-polarised, 6 steps): 11 s on 16 vCPUs (AMD EPYC).", "r²SCAN+U single point with band energies, 4 runs (24 atoms, spin-polarised): from 14 s (24 k-points, bands at 14 k-points) to 44 s (150 k-points, bands at 90 k-points) on 16 vCPUs (AMD EPYC), summing to 1.8 min.", "r²SCAN+U+SOC single point with band energies (24 atoms, 24 k-points, bands at 14 k-points): 1.7 min on 16 vCPUs (AMD EPYC).", "Together these used 99 vCPU-minutes."]}}